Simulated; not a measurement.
{"formula": "BiMnO(PO4)", "space_group": "P2_1/c", "property": "a calculation that gave no result", "of": {"calculation": "magnetocrystalline anisotropy", "settings": {"functional": "r2SCAN", "self-consistent": false}}, "method": {"name": "magnetocrystalline anisotropy, for the crystal as relaxed in r²SCAN+U (U = 1.7 eV on Mn)", "program": "dft"}, "notes": ["The remaining notes are on the crystal's structure and ground state.", "In our tests on oxides of divalent Mn or Ni, the gap in r²SCAN with a U was mostly too narrow, by up to 1.8 eV.", "With spin–orbit coupling a gap in r²SCAN+U is usually too narrow, so it needn't be nearer the real one than the gap without.", "r²SCAN+U can choose the wrong magnetic order, or give one to a crystal that really has none."], "caution": "The crystal's structure or ground state is in some doubt; see the notes after the results.", "structure": {"cell": {"a": 5.369, "b": 11.37, "c": 7.635, "beta": 112.28}, "sites": [["Bi", "4e", 0.0643, 0.0969, 0.1861], ["Mn", "4e", 0.4432, 0.0897, 0.8119], ["P", "4e", 0.1867, 0.6501, 0.9795], ["O", "4e", 0.1199, 0.172, 0.5989], ["O", "4e", 0.2347, 0.0232, 0.9852], ["O", "4e", 0.27, 0.5784, 0.838], ["O", "4e", 0.271, 0.5823, 0.1676], ["O", "4e", 0.3178, 0.7269, 0.5079]], "relaxed_in": "r²SCAN+U (U = 1.7 eV on Mn)", "starting_structure": "a measured one from the Crystallography Open Database"}, "ground_state": {"method": "r²SCAN+U", "program": "dft", "energy_above_hull_meV_per_atom": 0, "magnetic_order": "antiferromagnetic"}, "notes_on_the_results": {"notes": ["The anisotropy is not settled, since spin–orbit coupling cants the spins or mixes the levels too strongly for second variation to hold. Second variation gives K = 0.56 MJ/m³, which isn't given as a value. Spin–orbit coupling is added to the collinear state by second variation. In r²SCAN the spin moments within atomic spheres are Mn ±4.18, O2 ±0.05 μB. This calculation leaves out the U, so its moments and gap differ from the ground state's. Without spin–orbit coupling, and on a rough k-mesh, the gap is about 2.7 eV. The finest k-mesh has 324 points, with 447 empty bands and a smearing of 0.05 eV.", "The remaining notes are on the crystal's structure and ground state.", "The ground state's band edges weren't searched for again with spin–orbit coupling, so its gap with that may be too wide."]}, "run_times": {"this_calculation": ["r²SCAN single point with force-theorem magnetic anisotropy, 3 runs (64 atoms, 12 k-points, spin-polarised): from 4.2 min to 51 min (324-point k-mesh for the non-self-consistent bands) on 16 vCPUs (AMD EPYC), summing to 72 min.", "pymatgen, Ewald sums of magnetic dipoles: 1 s on 4 vCPUs (Intel Xeon).", "Together these used 19 vCPU-hours."]}}